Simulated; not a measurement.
{"formula": "RhPt3Ge2", "space_group": "Pmc2_1", "property": "optical response and colour of a metal", "method": {"name": "r²SCAN", "program": "dft", "known_error": "In our tests on 21 metals, its reflectance near 633 nm missed the measured one by 4 percentage points in the median, but by 19 to 28 in copper, TiN and AuAl₂, and in an earlier test by 38 in VN."}, "notes": ["The spectrum is that of independent particles, without local fields or spin–orbit coupling. The free electrons' damping isn't calculated, but taken as 0.1 eV. The transitions between bands are smeared by 0.1 eV, and their lifetimes, which would smooth peaks and dips, are left out.", "A reflectance is a flat surface's at normal incidence, and the colour is that of its mirror reflection in daylight. They and ε are means over polarisations. The film is free-standing and has that mean ε, and the sunlight is AM1.5G. The sphere is far smaller than the wavelength, and a value for a range is a mean over photon energy.", "The lowest plasmon is taken as the first energy at which ε₁ rises through zero with an ε₂ under 2, or under 5 if that zero is sharp. The strongest peak of energy loss can lie far higher. Over 8 eV ε₁ often grazes zero, so the plasmon can be many eV wide, and another zero could have counted. Its energy hasn't been tested against measurement."], "values": {"unscreened_plasma_energy_of_free_electrons_eV": 3.17, "least_unscreened_plasma_energy_over_polarisations_eV": 2.5, "polarisation_of_plasmon_and_onset": "along a", "lowest_plasmon_eV": 21.39, "interband_onset_eV": null, "reflectance_percent": {"450 nm": 49, "550 nm": 51, "633 nm": 55, "650 nm": 55}, "permittivity_at_633_nm": {"ε1": 1.8, "ε2": 23}, "interband_ε2": {"0.5 eV": 40, "0.75 eV": 38, "1 eV": 34, "1.25 eV": 34, "1.5 eV": 26, "2 eV": 22, "3 eV": 16, "5 eV": 8.6}, "colour_CIELAB": {"L*": 77, "a*": 3, "b*": 3, "C*": 4}, "sunlight_absorbed_by_an_opaque_piece_percent": 45, "daylight_through_a_10_nm_film_percent": 23, "width_of_hyperbolic_range_eV": 0.0, "absorption_of_a_small_sphere_in_water_um2_per_um3": {"400 to 700 nm": 13, "700 to 1350 nm": 4.4}, "mean_interband_ε2_from_800_to_2500_nm": 34}, "structure": {"cell": {"a": 3.96, "b": 7.695, "c": 5.947}, "sites": [["Rh", "2a", 0, 0.0726, 0], ["Pt", "2a", 0, 0.3263, 0.3882], ["Pt", "2b", 0.5, 0.1799, 0.6746], ["Pt", "2b", 0.5, 0.4181, 0.0694], ["Ge", "2a", 0, 0.3587, 0.8069], ["Ge", "2b", 0.5, 0.1285, 0.2643]], "relaxed_in": "r²SCAN", "starting_structure": "a calculated one from the Alexandria database"}, "ground_state": {"method": "r²SCAN", "program": "dft", "energy_above_hull_meV_per_atom": 69, "magnetic_order": "none"}, "notes_on_the_results": {"notes": ["The free electrons' plasma energy is 3.17 eV (3.8 along a, 2.5 along b and 3.1 along c). The plasmon is given for light polarised along a, where the crystal conducts best. That polarisation's ε₁ first rises through zero at 0.76 eV, but with an ε₂ of 37 that is too damped to count as a plasmon. The lowest zero that is sharp, or has little loss, is the plasmon at 21.39 eV.", "For light polarised along a, the ε₂ of the transitions between bands is already over 1 at 0.3 eV, the lowest energy that is looked at, so no onset is given. A clear window, in which it stays under 1 just above the plasmon, is looked for only where the plasmon lies under 5 eV.", "At 633 nm, depending on the polarisation, it reflects 57% along a, 57% along b and 51% along c, a contrast of 6 points.", "The absorption of a small sphere of it in water has no strong, clear peak between 0.5 and 5 eV, but rises to 46 μm² per μm³ by 5 eV. The sphere's plasmon needs ε₁ near −3.5 and a small ε₂.", "From 1.97 eV to 2.46 eV, ε₁ is negative for one polarisation and positive for another, and that is the widest of several such stretches. But to count as hyperbolic it has to be larger in size than ε₂ in both, and no such range is 0.05 eV wide. Within that stretch it comes nearest at 2.28 eV, where ε is −2.2 + 18i along a, 1.7 + 19i along b and 4.6 + 16i along c."]}, "run_times": {"this_property": ["r²SCAN single point with independent-particle optics (12 atoms, 320 k-points, 160-point k-mesh for the optics, 196 bands, k·p interpolation between the k-points): 3.3 min on 4 vCPUs (AMD EPYC)."]}}